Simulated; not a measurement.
{"material": "amorphous SiO₂/largely crystalline HfO₂ with an oxide layer of 75% P and 25% Ti", "family": "dipole layers between amorphous silica and largely crystalline hafnia", "design": {"dopant": "P", "codopant": "Ti", "share": 25}, "added_cations_1e14_per_cm2": {"P": 5.44, "Ti": 1.81}, "method": "Learned potentials made this structure. NEP89 quenched the two films, and PET-MAD relaxed them, and then, with every mass set to 25 u, melted the middle of the stack at 5000 K, held it at 3200 K for 4.5 ps, cooled it to 1400 K in 9 ps and then to 100 K, and relaxed it. r²SCAN at 500 eV (PAW, Γ point, dipole correction) then relaxed it for up to 12 steps, towards 0.12 eV/Å. Atoms tagged 0 stayed where the potentials put them, and those tagged 2 moved as one body. The undoped stacks' and crystalline oxides' values were calculated beforehand in the DFT code, with the same PAW files. A threshold shift is the vacuum step of a blank, which is the same stack with a layer of HfO₂, less this stack's. Each film's order is measured by the strongest Bragg peak of its outermost 12 cations, which is 1 in a perfect crystal. With only that many atoms, even a glass has a sizeable peak by chance. They are mostly atoms that are held during the melt, so either film can be less ordered nearer the layer. A cell counts only if a chain of bonds to oxygen joins the silica to the hafnia. By our own rule, a bond is within 1.25 times the sum of two covalent radii, or 3.1 Å for Ag, Cd, Hg, Tl, Pb, Bi and Po. This test wasn't applied to the blank's cells, or to those of the check against measurements. In trials with P alone, no chain of bonds joined the silica to the hafnia in 3 of 16 cells. The shift of such a cell is that of two separate faces with the oxide between them, and not of a bonded gate stack.", "check_against_measurements": "This method missed its check: for six elements, differences between mean shifts were 0.32 V off, where 0.25 was allowed and predicting no change gives 0.44. That supports a large change's direction, and not its size. The other quantities are unchecked. No measured shift was compared for P. Measured with Ti alone, in other stacks: about +0.25 V for 1 nm of its oxide (Maeng et al., Applied Physics Letters 96, 082905, 2010).", "limits": "There is no silicon channel, gate metal or fixed charge, and the layer was put at the interface by hand. The potentials have no explicit long-range electrostatics. PET-MAD's energies favour large dipoles more than r²SCAN's do, so it probably exaggerates differences between layers. The slab's free faces can set its gap. The melt's height is fixed by an assumed volume for each oxide, which the added thickness mostly repeats.", "zero_of_the_shifts": "The blank only adds HfO₂ to HfO₂, which should shift nothing, yet its vacuum step lies 0.26 ± 0.05 V from that of the stack with no layer, for an unknown cause. So the zero of these shifts is unsure by about that much, and those from the blank were mostly more negative than the measured ones.", "threshold_shift_of_all_cells_V": {"mean": -0.419, "standard_error": 0.09, "cells": 112, "mean_from_the_stack_with_no_layer": -0.178}, "r2SCAN": {"vacuum_step_hafnia_less_silica_eV": -1.366, "slab_gap_eV": 2.788, "highest_filled_state_shares": {"O": 0.94, "Si": 0.01, "Hf": 0.01, "Ti": 0.0, "P": 0.05}, "lowest_empty_state_shares": {"O": 0.19, "Si": 0.0, "Hf": 0.0, "Ti": 0.79, "P": 0.02}, "threshold_shift_V": -0.056, "largest_force_left_eV_per_angstrom": 0.47, "dopants": {"P": {"effective_coordination_number": 3.94, "oxygen_bond_angstrom": 1.535, "share_of_its_oxygens_on_Si": 0.21, "share_of_its_oxygens_on_Hf": 0.54}, "Ti": {"effective_coordination_number": 4.61, "oxygen_bond_angstrom": 1.878, "share_of_its_oxygens_on_Si": 0.3, "share_of_its_oxygens_on_Hf": 0.2}}, "strongest_Bragg_peak_of_the_outermost": {"Hf": 1.0, "Si": 0.52}, "fewest_bonds_to_cut_to_part_the_films": 6, "Si_O_Si_bridges": 40, "oxygens_on_one_Si": 16, "O_O_bonds": 0}, "structure_from_the_learned_potentials": {"cell_angstrom": [10.5, 10.5, 30.0], "elements": "O O Si O O O O O O Si Si O Si Si Si O O O Si O O O Si O O O Si Si O O Si O O O Si O Si O O Si O O O O O Si O Si O Si Si O O Si Si Si O O O O O Si O O O O Si Si O O O O Hf Hf O Hf O O Hf O Hf O O Hf Hf O Hf O Hf O O O O O O Hf O O O O O Hf O Hf O O Hf Hf O O Hf O O O O O O O O O Hf O O O O Hf O O Hf Hf Hf O O Hf O Hf Hf O O O O O Hf O O O O O O O O O O O O Ti O O P P O P Ti P P O O P O O O", "tags": "100001000111110101000100000111101001000111011101100111001001000100101010111212121111222121222211111122111121212122212122121122121111222222221122111111111111111111111111111", "positions_angstrom": [[5.209, 4.157, 10.14], [2.27, 1.735, 8.377], [4.449, 5.534, 6.179], [8.019, 7.15, 5.186], [8.524, 3.012, 6.411], [0.264, 4.724, 10.553], [5.318, 6.712, 5.438], [0.569, 9.319, 8.626], [6.514, 10.289, 7.677], [2.819, 0.814, 9.564], [2.581, 7.291, 11.941], [5.931, 8.449, 9.794], [5.106, 10.417, 18.997], [7.936, 9.914, 18.44], [6.81, 8.898, 8.494], [8.721, 3.159, 13.883], [5.598, 1.404, 5.814], [8.33, 9.061, 9.111], [6.651, 0.181, 6.078], [6.735, 7.722, 7.384], [9.37, 0.597, 7.83], [9.926, 2.148, 10.791], [8.494, 4.187, 7.524], [1.124, 5.967, 8.302], [9.398, 8.479, 6.877], [2.342, 7.92, 7.155], [1.857, 1.486, 6.789], [9.595, 3.637, 10.198], [3.873, 1.831, 10.312], [2.368, 6.092, 12.987], [6.15, 9.619, 13.828], [7.057, 4.287, 8.224], [6.813, 0.587, 13.758], [2.818, 5.676, 6.085], [5.484, 4.293, 8.568], [3.555, 3.828, 12.134], [4.62, 2.615, 6.311], [8.17, 0.663, 5.642], [8.886, 5.684, 7.107], [5.706, 7.778, 11.276], [1.971, 8.757, 12.43], [6.127, 8.903, 12.384], [1.88, 10.378, 6.557], [6.542, 6.363, 11.427], [8.175, 4.205, 10.778], [1.512, 5.438, 9.775], [4.791, 5.529, 7.774], [3.795, 3.456, 10.604], [8.435, 5.514, 12.979], [1.972, 9.331, 7.79], [1.638, 6.504, 6.835], [4.414, 0.512, 17.62], [7.164, 9.481, 16.996], [7.267, 4.972, 11.918], [9.27, 1.555, 6.507], [6.573, 7.714, 5.764], [1.874, 6.804, 10.559], [0.367, 1.914, 6.23], [4.869, 4.063, 5.579], [4.141, 7.515, 11.548], [4.868, 2.918, 7.913], [9.285, 6.987, 6.225], [3.149, 9.836, 8.782], [8.933, 5.151, 15.344], [9.59, 3.572, 8.552], [6.321, 9.27, 5.292], [0.65, 1.42, 11.625], [9.541, 9.507, 8.133], [1.32, 2.604, 12.45], [3.066, 2.214, 5.992], [2.669, 4.29, 9.734], [0.346, 6.641, 5.834], [5.099, 4.495, 20.42], [7.314, 3.598, 17.911], [7.092, 5.947, 21.118], [3.212, 0.655, 23.276], [5.445, 4.177, 18.295], [8.462, 9.746, 22.798], [3.411, 0.14, 15.722], [6.711, 7.341, 24.811], [10.28, 1.711, 19.569], [10.317, 0.418, 21.144], [1.049, 5.42, 19.196], [8.296, 7.721, 20.934], [10.212, 5.902, 23.288], [3.208, 4.528, 24.761], [8.465, 3.238, 24.384], [1.639, 0.61, 10.63], [4.963, 8.489, 24.382], [6.837, 3.481, 20.275], [1.463, 7.018, 22.995], [4.96, 1.773, 22.991], [4.962, 7.02, 22.993], [3.21, 9.778, 24.744], [6.411, 3.907, 12.792], [4.746, 7.793, 20.759], [2.856, 8.45, 21.127], [9.947, 5.907, 21.153], [4.759, 9.729, 14.679], [8.338, 5.363, 17.992], [10.21, 7.34, 24.81], [3.212, 5.901, 23.288], [0.206, 4.72, 13.645], [1.422, 6.71, 20.66], [6.556, 8.481, 21.258], [10.069, 2.984, 21.101], [6.711, 5.905, 23.285], [3.179, 1.962, 18.785], [10.216, 2.088, 24.804], [4.256, 0.774, 20.075], [8.462, 8.492, 24.382], [4.626, 4.397, 15.846], [8.467, 4.497, 22.805], [1.466, 1.772, 22.986], [1.457, 9.744, 22.797], [3.13, 2.238, 16.545], [6.714, 9.784, 24.754], [10.497, 8.234, 20.892], [4.967, 9.745, 22.798], [10.217, 4.53, 24.762], [1.318, 9.671, 20.621], [3.212, 2.085, 24.811], [3.631, 3.285, 20.15], [1.238, 2.983, 18.583], [4.958, 4.494, 22.805], [4.961, 3.237, 24.386], [4.837, 8.855, 19.103], [6.712, 4.531, 24.756], [4.567, 5.843, 17.397], [6.772, 2.512, 14.209], [8.698, 4.257, 20.699], [3.307, 5.976, 21.204], [8.46, 7.021, 22.993], [10.214, 0.653, 23.278], [6.712, 2.091, 24.807], [1.462, 8.488, 24.382], [6.712, 0.655, 23.279], [3.214, 7.338, 24.814], [10.211, 9.782, 24.753], [8.463, 1.772, 22.991], [8.273, 8.5, 19.132], [2.549, 3.716, 14.724], [1.465, 3.237, 24.384], [1.462, 4.493, 22.802], [8.496, 7.527, 16.381], [7.002, 8.518, 14.729], [3.021, 7.091, 17.113], [0.458, 4.678, 16.926], [0.189, 8.743, 14.258], [4.632, 2.171, 14.684], [2.076, 10.492, 14.25], [6.7, 0.284, 19.089], [8.926, 3.045, 18.892], [1.656, 0.7, 19.294], [0.52, 7.366, 16.953], [9.546, 6.045, 16.809], [7.109, 2.806, 16.152], [4.911, 6.292, 19.359], [1.408, 4.443, 18.078], [9.25, 4.594, 13.937], [1.697, 8.173, 18.959], [3.77, 3.194, 15.463], [2.004, 4.236, 13.053], [1.053, 9.593, 13.445], [1.821, 8.007, 17.407], [2.188, 9.362, 16.776], [9.225, 0.356, 18.426], [7.133, 8.135, 16.211], [6.0, 7.185, 16.633], [2.888, 4.548, 17.77], [0.22, 0.156, 12.602]]}, "structure_after_r2SCAN": {"cell_angstrom": [10.5, 10.5, 30.0], "elements": "O O Si O O O O O O Si Si O Si Si Si O O O Si O O O Si O O O Si Si O O Si O O O Si O Si O O Si O O O O O Si O Si O Si Si O O Si Si Si O O O O O Si O O O O Si Si O O O O Hf Hf O Hf O O Hf O Hf O O Hf Hf O Hf O Hf O O O O O O Hf O O O O O Hf O Hf O O Hf Hf O O Hf O O O O O O O O O Hf O O O O Hf O O Hf Hf Hf O O Hf O Hf Hf O O O O O Hf O O O O O O O O O O O O Ti O O P P O P Ti P P O O P O O O", "tags": "100001000111110101000100000111101001000111011101100111001001000100101010111212121111222121222211111122111121212122212122121122121111222222221122111111111111111111111111111", "positions_angstrom": [[5.241, 4.159, 10.141], [2.27, 1.735, 8.377], [4.449, 5.534, 6.179], [8.019, 7.15, 5.186], [8.524, 3.012, 6.411], [0.426, 4.682, 10.551], [5.318, 6.712, 5.438], [0.569, 9.319, 8.626], [6.514, 10.289, 7.677], [2.854, 0.819, 9.551], [2.712, 7.245, 11.905], [5.926, 8.332, 9.74], [5.484, 10.146, 18.774], [8.345, 9.863, 18.202], [6.81, 8.898, 8.494], [8.934, 3.043, 13.822], [5.598, 1.404, 5.814], [8.326, 9.07, 9.114], [6.651, 0.181, 6.078], [6.735, 7.722, 7.384], [9.37, 0.597, 7.83], [10.011, 2.151, 10.799], [8.494, 4.187, 7.524], [1.124, 5.967, 8.302], [9.398, 8.479, 6.877], [2.342, 7.92, 7.155], [1.857, 1.486, 6.789], [9.709, 3.643, 10.197], [3.945, 1.813, 10.272], [2.379, 6.098, 12.986], [6.611, 9.532, 13.61], [7.057, 4.287, 8.224], [7.216, 0.502, 13.404], [2.818, 5.676, 6.085], [5.484, 4.293, 8.568], [3.488, 3.853, 12.034], [4.62, 2.615, 6.311], [8.17, 0.663, 5.642], [8.886, 5.684, 7.107], [5.841, 7.675, 11.234], [2.067, 8.724, 12.266], [6.414, 8.827, 12.201], [1.88, 10.378, 6.557], [6.711, 6.3, 11.466], [8.392, 4.31, 10.872], [1.631, 5.4, 9.72], [4.791, 5.529, 7.774], [3.827, 3.436, 10.534], [8.434, 5.445, 13.317], [1.972, 9.331, 7.79], [1.638, 6.504, 6.835], [4.894, 0.344, 17.396], [7.692, 9.32, 16.746], [7.435, 4.948, 12.023], [9.27, 1.555, 6.507], [6.573, 7.714, 5.764], [2.103, 6.732, 10.492], [0.367, 1.914, 6.23], [4.869, 4.063, 5.579], [4.307, 7.423, 11.662], [4.868, 2.918, 7.913], [9.285, 6.987, 6.225], [3.149, 9.836, 8.782], [9.019, 4.681, 15.704], [9.59, 3.572, 8.552], [6.321, 9.27, 5.292], [0.71, 1.441, 11.674], [9.541, 9.507, 8.133], [1.284, 2.631, 12.578], [3.066, 2.214, 5.992], [2.746, 4.226, 9.574], [0.346, 6.641, 5.834], [6.036, 4.325, 19.84], [8.142, 3.461, 17.286], [7.703, 5.562, 20.707], [3.94, 0.356, 22.849], [6.414, 4.312, 17.706], [9.19, 9.447, 22.37], [3.872, 0.081, 15.404], [7.438, 7.042, 24.384], [10.848, 1.556, 19.104], [11.057, 0.241, 20.711], [1.81, 5.353, 18.829], [9.109, 7.53, 20.517], [10.939, 5.603, 22.86], [3.936, 4.229, 24.334], [9.193, 2.938, 23.957], [1.714, 0.679, 10.664], [5.691, 8.19, 23.954], [7.674, 3.229, 19.519], [2.191, 6.719, 22.568], [5.688, 1.474, 22.564], [5.69, 6.721, 22.566], [3.937, 9.479, 24.317], [6.558, 3.782, 12.706], [5.421, 7.508, 20.424], [3.55, 8.178, 20.791], [10.672, 5.763, 20.766], [5.271, 9.61, 14.521], [9.365, 5.604, 18.274], [10.938, 7.041, 24.383], [3.94, 5.602, 22.86], [0.271, 4.794, 13.918], [2.178, 6.584, 20.337], [7.3, 8.095, 20.859], [10.658, 2.807, 20.61], [7.439, 5.606, 22.857], [3.701, 1.758, 18.432], [10.943, 1.789, 24.377], [4.396, 0.283, 19.856], [9.19, 8.193, 23.955], [5.21, 4.146, 15.407], [9.195, 4.198, 22.377], [2.194, 1.473, 22.558], [2.185, 9.445, 22.37], [3.65, 2.094, 16.278], [7.442, 9.485, 24.326], [11.261, 8.11, 20.455], [5.695, 9.446, 22.371], [10.944, 4.231, 24.335], [2.116, 9.567, 20.18], [3.94, 1.786, 24.384], [4.649, 2.986, 19.577], [1.929, 2.919, 18.256], [5.685, 4.195, 22.378], [5.689, 2.938, 23.959], [5.394, 8.576, 18.749], [7.44, 4.232, 24.328], [5.193, 5.753, 16.955], [6.99, 2.323, 14.028], [9.424, 4.182, 20.108], [4.038, 5.723, 20.792], [9.188, 6.722, 22.566], [10.942, 0.354, 22.85], [7.44, 1.792, 24.38], [2.19, 8.189, 23.955], [7.44, 0.356, 22.852], [3.942, 7.039, 24.386], [10.939, 9.483, 24.325], [9.191, 1.473, 22.564], [8.974, 8.537, 18.843], [2.883, 3.69, 14.637], [2.192, 2.938, 23.956], [2.19, 4.194, 22.375], [9.045, 7.319, 16.023], [7.632, 8.531, 14.428], [3.586, 6.982, 16.625], [1.094, 4.655, 16.604], [0.577, 8.794, 14.332], [4.841, 1.966, 14.272], [2.488, 10.488, 13.972], [7.056, 0.063, 18.95], [9.828, 3.115, 18.235], [2.098, 0.516, 18.694], [1.077, 7.347, 16.772], [10.204, 6.041, 16.792], [7.419, 2.268, 15.949], [5.509, 6.121, 18.904], [2.092, 4.366, 17.715], [9.335, 4.467, 14.15], [2.505, 8.087, 18.604], [4.166, 3.071, 15.151], [2.042, 4.253, 13.091], [1.324, 9.601, 13.377], [2.465, 7.92, 17.069], [2.725, 9.273, 16.409], [9.476, 0.476, 18.08], [7.726, 8.034, 15.88], [6.565, 7.088, 16.19], [3.565, 4.447, 17.346], [0.367, 0.139, 12.638]]}, "notes_on_the_results": {"note": "This is one small cell. Its step scatters from cell to cell by 0.6 to 1.2 V, depending on the layer, so only the mean of many is a prediction. A state's shares are as the DFT code divides it among the atoms, and another division would give other shares. In 32 of the 112 cells in the mean, cutting 3 bonds or fewer would part the two films. The other 80 have a mean shift of −0.44 ± 0.11 V."}, "run_times": ["melt and quench of 2 cells with the learned potential PET-MAD, 64 runs (171 atoms): 2,286 to 6,537 s each on 4 vCPUs (AMD EPYC, Intel Xeon).", "r²SCAN relaxation, 127 runs (171 atoms): 95 to 1,172 s each on 16 vCPUs (AMD EPYC, Intel Xeon).", "HSE06 single point, 3 runs (171 atoms): 509 to 821 s each on 16 vCPUs (AMD EPYC, Intel Xeon)."]}